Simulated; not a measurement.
{"formula": "YTa2Co9", "space_group": "R-3m", "property": "magnetocrystalline anisotropy and orbital moments", "method": {"name": "r²SCAN with spin–orbit coupling, in the projected form, by second variation, summed by tetrahedra, without the spins' canting", "program": "dft", "known_error": "On 20 ferromagnetic metals in our tests, given their measured structures and orders, it had the measured easy direction for 16 and the anisotropy constant within a factor of two for 10, but another order can reverse its sign. r²SCAN has no unique form for spins that can tilt. On 60 random magnets with small cells, in the DFT code but with smearing, older PAW data and coarser k-meshes, the spin–orbit part in its multicollinear form, which we trust less, differed from the projected form's by a median of 21%, and had the other sign for 6."}, "notes": ["The anisotropy field is 2K/M, the magnetic hardness is √(K/μ₀M²), and the bound on the energy product is for a coercivity as large as that field.", "With so heavy an element, second variation can be a third off a self-consistent result.", "The anisotropy is for 0 K, and includes the dipolar energy. We haven't tested the orbital moments against measurements.", "An element's sites are numbered as they come in the structure.", "The remaining notes are on the crystal's structure and ground state.", "r²SCAN puts the magnetic metals Cr, Fe and Co too low in energy beside many of their compounds, so one that has been made can seem unstable, most of all where that element is among its competing phases.", "r²SCAN can give a metal moments that are too large, or that the real one lacks, and can choose the wrong order."], "values": {"anisotropy_constant_MJ_per_m3": 4.71, "anisotropy_energy_meV_per_magnetic_atom": 0.52, "easy_axis": "c", "direction_is_clear_of_the_k_point_error": true, "anisotropy_field_T": 12, "magnetic_hardness_parameter": 2.39, "bound_on_the_energy_product_kJ_per_m3": 207, "spin_magnetisation_T": 1.02, "orbital_moments_μB": {"spins along c": {"Y": -0.033, "Co1": 0.143, "Co2": 0.143, "Co3": 0.104}, "spins along a": {"Y": -0.022, "Co1": 0.102, "Co2": 0.079, "Co3": 0.101}}}, "structure": {"cell": {"a": 4.815, "c": 23.563}, "sites": [["Y", "3a", 0, 0, 0], ["Ta", "6c", 0, 0, 0.1448], ["Co", "3b", 0, 0, 0.5], ["Co", "6c", 0, 0, 0.333], ["Co", "18h", 0.1654, 0.8346, 0.248]], "relaxed_in": "r²SCAN", "starting_structure": "a calculated one from the Alexandria database"}, "ground_state": {"method": "r²SCAN", "program": "dft", "energy_above_hull_meV_per_atom": 58, "magnetic_order": "ferromagnetic"}, "notes_on_the_results": {"notes": ["Spin–orbit coupling is added to the collinear state by second variation. In r²SCAN the spin moments within atomic spheres are Y −0.21, Co1 1.73, Co2 1.81, Co3 1.69 μB.", "The easy axis is c. Spins at right angles to it, along a, cost 0.52 meV per magnetic atom more, so K = 4.71 MJ/m³, to within about 0.08 from the k-points and how they are summed.", "In meV per magnetic atom, the energy along a less that along c is made of +0.49 from spin–orbit coupling in second variation with smearing, +0.02 from removing the smearing and +0.01 from the dipolar fields between the atoms (without a sample's shape). Half the change in each element's spin–orbit energy is Y +0.03, Ta +0.05, Co +0.39. That splits what two elements cause together equally between them, and would add up to the first part if second order were exact.", "Orbital moments are means over a site's atoms, projected on orthogonalised (Löwdin) atomic orbitals, in second variation, and positive where parallel to the atom's spin.", "The dipolar part is summed over the spin density of the run without spin–orbit coupling. It leaves out each atom's field on itself, taking an atom to be all the points that lie nearest to it.", "In its projected form, r²SCAN sees the spin density only along the direction that is being tested, so a tilt of the spins away from that direction has no exchange field. Symmetry lets the spins cant when they lie along some of these directions. The projected form leaves out the energy of that canting, which can exceed the whole anisotropy, and reverse its sign.", "By the DFT code's own check, the state without spin–orbit coupling may be unstable. No lower one was sought, and it could have another anisotropy.", "The finest k-mesh has 2,048 points. The directions' energies are summed on it by tetrahedra, which have no smearing but converge more slowly with the k-mesh. The density, the spin and orbital moments and the elements' shares have a Gaussian smearing of 0.1 eV. The PAW data and the cutoff, of 561 eV, are the defaults of the DFT code."]}, "run_times": {"this_property": ["r²SCAN single point (12 atoms, 256 k-points, spin-polarised): 26 s on 4 vCPUs (Intel Xeon).", "NumPy and SciPy, dipolar sum over the spin density: 5 s on 4 vCPUs (Intel Xeon).", "r²SCAN single point with force-theorem magnetic anisotropy, continued from the converged state (12 atoms, 256 k-points, 2,048-point k-mesh for the non-self-consistent bands, spin-polarised): 5.2 min on 4 vCPUs (Intel Xeon).", "Together these used 23 vCPU-minutes."]}}